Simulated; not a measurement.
{"formula": "Cs3TlNp3Se8", "space_group": "R-3m", "property": "Bader charges", "method": {"name": "r²SCAN+rVV10, with Bader's analysis of the density", "program": "our DFT code", "known_error": "In our tests on over 100 crystals, our DFT code's and VASP's mean charges of an element differed by 0.01 e in the median, and by about 0.3 e at most, in perchlorates, where our DFT code's match a calculation with all the electrons."}, "notes": ["Sites are numbered by element in the order of the structure's list, and are given only where an element's atoms differ by 0.05 e or more.", "A range is over the atoms of one site, which the magnetic order or its distortion makes unlike.", "A Bader charge is not an oxidation state: in a salt it's usually smaller, and in an alloy it also counts how the atoms share the space.", "Our own script averages the atoms' charges, and gives any maximum of the density on a bond between two like atoms of a non-metal or metalloid to those atoms.", "The values leave out spin–orbit coupling.", "The remaining notes are on the crystal's structure and ground state.", "A partly filled 5f shell has several states in r²SCAN, and a calculation can end in one that is up to 0.1 eV per atom above the lowest, with another gap and another ranking of the magnetic orders.", "The ground state's moments on neptunium are the spins alone, without the orbital moments that spin–orbit coupling brings. The real moments on neptunium, and their order, may be quite different, or they may vanish.", "r²SCAN puts the filled 5f levels of neptunium too high and the empty ones too low, so the real gap may be much wider than r²SCAN's.", "The ground state's band edges weren't searched for again with spin–orbit coupling, so its gap with that may be too wide. The ground state's two gaps alone don't show whether spin–orbit coupling has inverted the bands.", "r²SCAN+rVV10 can choose the wrong magnetic order, or give one to a crystal that really has none."], "caution": "The crystal's structure or ground state is in some doubt; see the notes after the results.", "values": {"mean_charges_e": {"Cs": 0.8, "Tl": 0.63, "Np": 1.87, "Se": -1.08}, "charges_of_unlike_sites_e": {"Np": {"from": 1.86, "to": 1.91}, "Se1": -1.2, "Se2": -1.04}, "mean_basin_volumes_Å3": {"Cs": 39.0, "Tl": 25.6, "Np": 21.3, "Se": 37.5}}, "structure": {"cell": {"a": 8.53, "c": 24.926}, "sites": [["Cs", "9d", 0.5, 0, 0.5], ["Tl", "3a", 0, 0, 0], ["Np", "9e", 0.5, 0, 0], ["Se", "6c", 0, 0, 0.2708], ["Se", "18h", 0.1578, 0.8422, 0.6045]], "relaxed_in": "r²SCAN+rVV10", "starting_structure": "a calculated one from the Alexandria database"}, "ground_state": {"method": "r²SCAN+rVV10", "program": "our DFT code", "energy_above_hull_meV_per_atom": 39, "magnetic_order": "antiferromagnetic"}, "notes_on_the_results": {"notes": ["The basins leave out 3% of the cell, where the density is under 0.001 electrons per bohr³.", "The remaining notes are on the crystal's structure and ground state.", "In its magnetic order, a distortion strains the crystal by up to 0.7% and shifts atoms by up to 0.04 Å, which is averaged out in the structure that is given."]}, "run_times": {"this_property": ["Our DFT code, r²SCAN+rVV10 single point with Bader charges (30 atoms, 100 k-points, spin-polarised): 18 min on 16 vCPUs (Intel Xeon)."]}}